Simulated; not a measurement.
{"formula": "SrB2S4", "space_group": "Cccm", "property": "orbital make-up of the electronic states", "method": {"name": "r²SCAN, with Löwdin's projections of the states", "program": "our DFT code", "known_error": "In our tests on 61 crystals, our DFT code and VASP agreed within 0.05 eV on a centre and 1 point on a share nine times in ten, but another choice of orbitals often changes a share by 10 to 60% of itself, and typically moves a centre by 0.1 eV, or by 0.3 for an early metal's d and 0.7 for a metal's p."}, "notes": ["Our DFT code projects the states on free atoms' orbitals, made orthogonal by Löwdin's method, and our own script averages over energy, so counts and shares are approximate.", "A shell's centre is the mean energy of the middle 80% of its filled states, over all its element's atoms, and its marks are the means around their 10% and 90% points. Its count includes its share of the bonds, so a formally empty shell has one too.", "Energies are from the valence-band top, and states are counted down to −17 eV. A shell may have gaps between its marks, so its centre is a mean and needn't be a level. Weight in a distant band can pull a mark far out, and the centre too.", "The shares of the highest filled and the lowest empty state are means over any states that are degenerate with them. Those within 0.3 eV can differ, since a flatter band nearby can outweigh that state.", "The rest of the states lies in shells that aren't named, such as most elements' outer s, or in no orbital, as between the atoms. Most metals' empty p shells aren't projected on, so their neighbours' counts and shares take in part of that weight.", "The empty d shell of Sr is projected on for the shares, and not for the counts.", "The d shell of Sr is wide enough to take in part of the neighbours' states, so its weight in the filled states can be too high.", "The remaining notes are on the crystal's structure and ground state.", "The gap in r²SCAN is typically 20 to 30% too narrow, by our tests."], "structure": {"cell": {"a": 5.201, "b": 10.26, "c": 10.288}, "sites": [["Sr", "4a", 0, 0, 0.25], ["B", "8l", 0.0002, 0.2534, 0], ["S", "8k", 0.25, 0.25, 0.1395], ["S", "8l", 0.2457, 0.8897, 0]], "relaxed_in": "r²SCAN", "starting_structure": "a calculated one from the Alexandria database"}, "values": {"filled_shells": {"B 2p": {"electrons_per_atom": 2.3, "centre_eV": null, "lower_mark_eV": null, "upper_mark_eV": -1.9}, "S 3p": {"electrons_per_atom": 4.6, "centre_eV": -2.63, "lower_mark_eV": -6.0, "upper_mark_eV": -0.6}}, "shares_within_0.3_eV_of_the_valence_band_top_percent": {"S 3p": 92, "Sr 4d": 3, "B 2p": 3, "the rest": 2}, "shares_within_0.3_eV_of_the_conduction_band_bottom_percent": {"Sr 4d": 44, "S 3p": 16, "B 2p": 3, "the rest": 38}, "shares_of_the_highest_filled_state_percent": {"S 3p": 92, "B 2p": 4, "Sr 4d": 4, "the rest": 1}, "shares_of_the_lowest_empty_state_percent": {"Sr 4d": 46, "S 3p": 15, "B 2p": 1, "the rest": 38}}, "ground_state": {"method": "r²SCAN", "program": "our DFT code", "energy_above_hull_meV_per_atom": 0, "magnetic_order": "none"}, "notes_on_the_results": {"notes": ["Part of B 2p lies far down, among the s bands, which pull its lower mark down to −13.4 eV, and can pull its centre too, which comes out at −6.44 eV, so neither is given as a value."]}, "run_times": {"this_property": ["Our DFT code, r²SCAN single point with density of states, 2 runs (14 atoms, 108 k-points, 864-point k-mesh for the density of states): 23 s each on 16 vCPUs (AMD EPYC).", "Of these, the runs added for the analysis of the shells (methods run: r²SCAN) used 6.1 vCPU-minutes.", "Of these, the runs added for the analysis of the band edges (methods run: r²SCAN) used 6.1 vCPU-minutes.", "A calculation may also rest on runs that weren't added for it."]}}